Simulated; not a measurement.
{"formula": "NaBrO3", "space_group": "P2_13", "property": "sound speeds, the Debye temperature, and rough estimates of the thermal conductivity", "method": {"name": "Christoffel's equation for sound, starting from the crystal as relaxed in PBE+D3", "program": "dft", "run_in": "PBE+D3", "by_quantity": ["Debye temperature, longitudinal speed of sound, transverse speed of sound: PBE+D3, from the elastic constants"], "in_general": "The elastic constants, from strained cells in the ground state's own method, give the speeds and the Debye temperature. Cahill's model gives the conductivity of a glass, and Slack's formula a rough one for the crystal, with no scattering calculated and the anharmonicity guessed from Poisson's ratio. In our test on 51 measured crystals, with r²SCAN's elastic constants, Slack's was typically off by a factor of 2.6, either way. The ground state's own program gives the stresses. Our own scripts fit the elastic constants to them, and apply the published formulas."}, "structure": {"cell": {"a": 6.707}, "sites": [["Na", "4a", 0.077, 0.077, 0.077], ["Br", "4a", 0.4046, 0.4046, 0.4046], ["O", "12b", 0.0069, 0.2156, 0.4002]], "relaxed_in": "PBE+D3", "starting_structure": "a measured one from the Crystallography Open Database"}, "values": {"longitudinal_sound_speed_of_a_polycrystal_in_km/s": 4.05, "shear_sound_speed_of_a_polycrystal_in_km/s": 2.33, "Debye_mean_of_the_sound_speeds_in_km/s": 2.58, "highest_sound_speed_in_any_direction_in_km/s": 4.2, "lowest_sound_speed_in_any_direction_in_km/s": 2.21, "acoustic_impedance_of_a_polycrystal_in_MRayl": 13.5, "Debye_temperature_from_the_elastic_constants_in_K": 311, "least_lattice_thermal_conductivity_at_300_K_by_Cahill's_model_in_W/(m_K)": 0.74, "lattice_thermal_conductivity_at_300_K_by_Slack's_formula_in_W/(m_K)": 1.4}, "notes_on_the_results": {"notes": ["Sound, from the elastic constants by the DFT code's PBE+D3: in a polycrystal 4.05 km/s lengthwise and 2.33 in shear, from a bulk modulus of 30.5 GPa, a shear modulus of 18.0 GPa and a density of 3.32 g/cm³. Its acoustic impedance is 13.5 MRayl.", "The three waves' speeds in km/s are 4.20, 2.21 and 2.21 along a. Over all directions they range from 2.21 to 4.20.", "Debye temperature: 311 K, from a mean speed of 2.58 km/s, which is over the single crystal's directions and weights the slowest waves most.", "Cahill's model gives 0.74 W/(m K) at 300 K for the conductivity that its lattice would have as a glass, which is roughly the least that it could have.", "Slack's formula gives 1.4 W/(m K) at 300 K, for 20 atoms in the primitive cell and a Grüneisen parameter of 1.51, which is only guessed from Poisson's ratio, 0.25. No scattering of phonons was calculated."]}, "run_times": {"this_calculation": ["PBE+D3 relaxation in a fixed cell for the elastic constants, 2 runs (20 atoms, 54 k-points): 23 s (7 steps) and 41 s (6 steps) on 16 vCPUs (AMD EPYC).", "PBE+D3 relaxation in a fixed cell for the elastic constants (20 atoms, 54 k-points, 1 step): 12 s on 4 vCPUs (AMD EPYC).", "Together these used 18 vCPU-minutes."]}}